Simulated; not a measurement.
{"formula": "LaTiNbIr2", "space_group": "I-4m2", "property": "orbital make-up of the electronic states", "method": {"name": "r²SCAN, with Löwdin's projections of the states", "program": "our DFT code", "known_error": "In our tests on 61 crystals, our DFT code and VASP agreed within 0.05 eV on a centre and 1 point on a share nine times in ten, but another choice of orbitals often changes a share by 10 to 60% of itself, and typically moves a centre by 0.1 eV, or by 0.3 for an early metal's d and 0.7 for a metal's p."}, "notes": ["Our DFT code projects the states on free atoms' orbitals, made orthogonal by Löwdin's method, and our own script averages over energy, so counts and shares are approximate.", "A shell's centre is the mean energy of the middle 80% of its filled states, over all its element's atoms, and its marks are the means around their 10% and 90% points. Its count includes its share of the bonds, so a formally empty shell has one too.", "Energies are from the Fermi level, and states are counted down to −12 eV, or −17 for La 5d, Ti 3d and Nb 4d. A shell may have gaps between its marks, so its centre is a mean and needn't be a level. Weight in a distant band can pull a mark far out, and the centre too.", "Densities of states are of both spins, and are converged to about 5%, except beside narrow peaks and in dips. Those at the Fermi level are averaged over about 0.1 eV, so beside a steep edge they take in its tail.", "The rest of the states lies in shells that aren't named, such as most elements' outer s, or in no orbital, as between the atoms. Most metals' empty p shells aren't projected on, so their neighbours' counts and shares take in part of that weight.", "The d shell of La is wide enough to take in part of the neighbours' states, so its weight in the filled states and at the Fermi level can be too high.", "The f shell of La is empty in the free atom, so its count is mixed in from other states, and its weight in the filled states and at the Fermi level depends much on the projection.", "These states are calculated without spin–orbit coupling, which would split Ir 5d."], "values": {"filled_shells": {"La 5d": {"electrons_per_atom": 2.2, "centre_eV": -2.35, "lower_mark_eV": -4.8, "upper_mark_eV": -0.3}, "La 4f": {"electrons_per_atom": 0.2, "centre_eV": -2.09, "lower_mark_eV": -4.1, "upper_mark_eV": -0.3}, "Ti 3d": {"electrons_per_atom": 2.8, "centre_eV": -2.26, "lower_mark_eV": -4.2, "upper_mark_eV": -0.4}, "Nb 4d": {"electrons_per_atom": 4.2, "centre_eV": -2.71, "lower_mark_eV": -4.5, "upper_mark_eV": -0.5}, "Ir 5d": {"electrons_per_atom": 7.9, "centre_eV": -3.44, "lower_mark_eV": -4.4, "upper_mark_eV": -2.0}}, "states_at_the_fermi_level_per_eV_per_atom": 0.54, "mean_states_per_eV_per_atom_in_ranges_from_the_fermi_level": {"−1.5 to 0 eV": 0.72, "−0.3 to 0 eV": 0.56, "0 to 0.3 eV": 0.64, "0 to 1.5 eV": 1.06}, "shares_at_the_fermi_level_percent": {"La 5d": 25, "Ti 3d": 25, "Nb 4d": 21, "Ir 5d": 11, "La 4f": 2, "the rest": 16}, "states_at_the_fermi_level_per_eV_per_atom_of_its_element": {"La 5d": 0.69, "La 4f": 0.062, "Ti 3d": 0.67, "Nb 4d": 0.56, "Ir 5d": 0.15}}, "structure": {"cell": {"a": 4.409, "c": 10.61}, "sites": [["La", "2a", 0, 0, 0], ["Ti", "2c", 0, 0.5, 0.25], ["Nb", "2d", 0, 0.5, 0.75], ["Ir", "4e", 0, 0, 0.3742]], "relaxed_in": "r²SCAN", "starting_structure": "a calculated one from the Alexandria database"}, "ground_state": {"method": "r²SCAN", "program": "our DFT code", "energy_above_hull_meV_per_atom": 0, "magnetic_order": "none"}, "notes_on_the_results": {"notes": ["Within 1.5 eV of the Fermi level the density of states, per eV and atom and averaged over about 0.1 eV, is highest (2.10) at +1.45 eV. Within 1.5 eV of the Fermi level it is lowest (0.43) at −0.95 eV."]}, "run_times": {"this_property": ["Our DFT code, r²SCAN single point with density of states (5 atoms, 9×9×9 k-mesh, 16×16×16 k-mesh for the density of states): 72 s on 4 vCPUs (AMD EPYC)."]}}